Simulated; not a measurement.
{"material": "amorphous Sc₀.₇La₀.₃O₁.₅ on monolayer WS₂", "family": "amorphous insulators on monolayer channels", "design": {"channel": "WS2", "host": "Sc", "guest": "La", "share": 0.3, "nitrogen": 0}, "what": "one periodic stack of amorphous Sc₀.₇La₀.₃O₁.₅ and monolayer WS₂, with two interfaces", "formula": "La13Sc31W12H8O70S24", "method": "A stack is periodic, with one perfect trigonal prismatic sheet of 12 formula units between the two faces of a film of the insulator. The film was melted and quenched alone by the learned potential PET-MAD, with every mass set to 25 u, and four hydrogens on each face, which extra anions balance (two H₂O in an oxide). Restraints kept it within 21 Å, the anions apart, and each hydrogen on an anion near its face. That potential, with D3's dispersion, laid the sheet on the film and set the stack's height. Then r²SCAN+rVV10 relaxed its atoms for up to about eight steps at Γ, and r²SCAN at one other k-point lined up the sheet and the film's middle by the potentials at their atoms. The insulator's edges are medians over 6 cells of the glass alone, which PET-MAD quenched and r²SCAN relaxed. They are from PBE0 with 1/ε∞ of exact exchange, in one snapshot of PET-MAD's zero-point and 300 K vibrations. The sheet is cut from the 2H crystal, as r²SCAN+rVV10 relaxes that. Its edges are the free sheet's in HSE06, each moved as spin–orbit coupling moves r²SCAN's. The code is our DFT code, but for the crystal, the spin–orbit shifts and the glass's ε∞, which are VASP's.", "check_against_measurements": {"summary": "This method failed its check, against 20 barriers for holes by photoemission on MoS₂ and WS₂ of one or more layers. A change of insulator was 1.31 eV off (root mean square), where 0.5 was allowed and predicting no change gives 1.28. The values were 1.0 eV off, and the worst, one each of TiO₂ and ZnO, 2.5 eV. Three changes of channel on silica were 0.95 eV off, against 0.57. Six conduction edges by internal photoemission were from 0.4 eV too low to 1.4 eV too high. These figures are from before hydrogen was tethered to the anions in the melt. The channel's gap, which the barrier for electrons subtracts, is unchecked, as are the density, the permittivity and the bonds.", "properties": {}}, "caveats": ["The barriers rest on the dipoles of the film's faces, which the potential and the assumed amount of hydrogen set, and the standard errors leave that out. The potential feels no long-range field, and nothing keeps a film unpolarised. So a stack's barriers are for the film's middle, between faces whose own can differ by 2 eV. An insulator that is grown on a sheet may meet it quite differently, and its screening of the sheet's gap isn't included.", "A stack has a gap if r²SCAN gives it over 0.3 eV at its one k-point. The others are averaged in, and the mean is unsound if they are the majority.", "By our own rule, a cell is partly crystallised if its cations' strongest Bragg peak is over half a perfect crystal's. Glassy ones have 0.15 to 0.4 of it, and some lie between.", "The hybrid's gaps of these glasses can miss those of real films by about 2 eV either way. Silica's is 9.9 eV against a measured 8.9 (Afanas'ev and Stesmans, 2000).", "The quick quench leaves defects in some films, such as molecules of water, or silicon with under four anions."], "this_stack": {"electron_barrier_ev": 3.156, "hole_barrier_ev": 0.493, "r2scan_gap_at_one_k_point_ev": 1.768}, "mean_of_all_stacks": {"electron_barrier_ev": 3.158, "hole_barrier_ev": 0.491, "percent_with_a_gap": 100.0}, "partly_crystallised": false, "strongest_bragg_peak_of_the_cations": 0.291, "closest_pair_across_without_hydrogen": {"atoms": "S–O", "angstrom": 2.76}, "hydrogens_on_no_anion": 0, "oxygens_with_two_or_more_hydrogens": 0, "quench_ps": 15.0, "structure_from_learned_potential": {"lattice_angstrom": [[10.97, 0.0, 0.0], [-5.485, 9.5, 0.0], [0.0, 0.0, 22.985]], "sites_fractional": [["W", 0.1846, 0.6816, 0.071], ["S", 0.8515, 0.3476, 0.0021], ["S", 0.8492, 0.346, 0.1372], ["W", 0.3497, 0.0135, 0.0698], ["S", 0.0179, 0.681, 0.0027], ["S", 0.017, 0.6809, 0.1387], ["W", 0.1847, 0.182, 0.0715], ["S", 0.8513, 0.8476, 0.0021], ["S", 0.8507, 0.8476, 0.1385], ["W", 0.352, 0.5147, 0.0723], ["S", 0.0181, 0.1807, 0.0034], ["S", 0.0164, 0.1809, 0.1392], ["W", 0.5174, 0.8487, 0.0709], ["S", 0.1854, 0.5133, 0.004], ["S", 0.1843, 0.5147, 0.1391], ["W", 0.5179, 0.3473, 0.0702], ["S", 0.1835, 0.016, 0.003], ["S", 0.1841, 0.0142, 0.1384], ["W", 0.685, 0.6825, 0.0701], ["S", 0.3522, 0.3495, 0.0039], ["S", 0.3526, 0.3479, 0.1396], ["W", 0.8498, 0.0133, 0.0706], ["S", 0.5159, 0.6816, 0.0038], ["S", 0.5197, 0.6828, 0.1392], ["W", 0.6835, 0.1796, 0.0696], ["S", 0.3504, 0.8474, 0.0019], ["S", 0.3505, 0.8485, 0.1387], ["W", 0.8519, 0.5144, 0.0702], ["S", 0.5169, 0.1805, 0.0015], ["S", 0.5159, 0.1785, 0.1369], ["W", 0.017, 0.8477, 0.0706], ["S", 0.6855, 0.5138, 0.0028], ["S", 0.685, 0.5168, 0.1368], ["W", 0.0173, 0.3471, 0.0708], ["S", 0.6844, 0.0136, 0.0021], ["S", 0.6838, 0.0153, 0.1385], ["Sc", 0.5515, 0.9609, 0.4678], ["O", 0.9626, 0.6047, 0.3538], ["O", 0.4103, 0.6273, 0.2773], ["La", 0.6925, 0.2232, 0.5732], ["Sc", 0.8408, 0.5095, 0.2878], ["O", 0.2809, 0.2041, 0.4614], ["O", 0.9011, 0.3196, 0.8474], ["O", 0.117, 0.883, 0.4011], ["O", 0.6215, 0.7157, 0.3593], ["O", 0.4912, 0.056, 0.6321], ["O", 0.6784, 0.9992, 0.3993], ["Sc", 0.7156, 0.2056, 0.8003], ["O", 0.9972, 0.4668, 0.2582], ["Sc", 0.7746, 0.9368, 0.5633], ["Sc", 0.0698, 0.367, 0.5782], ["O", 0.0771, 0.1403, 0.7784], ["Sc", 0.9863, 0.8509, 0.6285], ["La", 0.3621, 0.5336, 0.8712], ["Sc", 0.3929, 0.656, 0.5649], ["O", 0.6011, 0.0283, 0.8451], ["O", 0.1637, 0.2789, 0.6203], ["Sc", 0.3478, 0.0437, 0.7058], ["O", 0.0606, 0.2457, 0.5004], ["Sc", 0.4693, 0.3385, 0.5042], ["Sc", 0.5379, 0.2419, 0.3102], ["O", 0.2449, 0.2636, 0.8758], ["Sc", 0.3818, 0.3862, 0.6299], ["La", 0.2349, 0.2459, 0.3622], ["O", 0.4545, 0.7406, 0.8231], ["O", 0.8827, 0.6625, 0.6741], ["Sc", 0.9858, 0.814, 0.4817], ["Sc", 0.5948, 0.3553, 0.7186], ["O", 0.5997, 0.5928, 0.8923], ["O", 0.5877, 0.5101, 0.666], ["O", 0.7638, 0.9665, 0.2785], ["Sc", 0.1587, 0.7103, 0.3931], ["O", 0.359, 0.1207, 0.3631], ["Sc", 0.1588, 0.1465, 0.5422], ["O", 0.6707, 0.3452, 0.2402], ["O", 0.1505, 0.8937, 0.8789], ["Sc", 0.7407, 0.5549, 0.6023], ["Sc", 0.6613, 0.8818, 0.8037], ["O", 0.4692, 0.0391, 0.2819], ["La", 0.8889, 0.8379, 0.343], ["O", 0.0575, 0.629, 0.4682], ["La", 0.7986, 0.4567, 0.4347], ["La", 0.6155, 0.6603, 0.4566], ["O", 0.744, 0.3868, 0.6503], ["O", 0.372, 0.8818, 0.4145], ["O", 0.5673, 0.4355, 0.4304], ["O", 0.9296, 0.3989, 0.5303], ["O", 0.7748, 0.0887, 0.7551], ["O", 0.0853, 0.602, 0.7573], ["La", 0.9924, 0.8751, 0.7995], ["O", 0.9792, 0.0861, 0.3728], ["O", 0.7866, 0.4305, 0.7715], ["Sc", 0.6989, 0.5502, 0.826], ["La", 0.9716, 0.1282, 0.6883], ["O", 0.9126, 0.904, 0.7029], ["Sc", 0.2076, 0.5411, 0.2993], ["O", 0.9, 0.6453, 0.8526], ["Sc", 0.9273, 0.5181, 0.6961], ["O", 0.1722, 0.9621, 0.5188], ["La", 0.3152, 0.6408, 0.7255], ["O", 0.3838, 0.8844, 0.7339], ["La", 0.5168, 0.8597, 0.3231], ["Sc", 0.9803, 0.5276, 0.8297], ["Sc", 0.7038, 0.7259, 0.6929], ["O", 0.1922, 0.943, 0.646], ["O", 0.4593, 0.5024, 0.54], ["O", 0.4759, 0.0873, 0.5028], ["O", 0.7417, 0.0793, 0.5124], ["O", 0.2672, 0.0416, 0.784], ["O", 0.5935, 0.8211, 0.7144], ["O", 0.3755, 0.253, 0.6999], ["O", 0.7311, 0.3367, 0.3433], ["O", 0.127, 0.3316, 0.3008], ["Sc", 0.5561, 0.5721, 0.295], ["Sc", 0.2741, 0.9496, 0.3105], ["O", 0.3575, 0.2211, 0.5762], ["O", 0.0556, 0.5046, 0.6352], ["O", 0.8432, 0.943, 0.85], ["O", 0.1795, 0.6211, 0.8761], ["Sc", 0.5994, 0.006, 0.6931], ["O", 0.8269, 0.6838, 0.431], ["La", 0.8895, 0.215, 0.3178], ["O", 0.5555, 0.8061, 0.5175], ["O", 0.3714, 0.5708, 0.6419], ["O", 0.5186, 0.3809, 0.799], ["O", 0.2031, 0.5424, 0.3885], ["O", 0.7601, 0.0672, 0.6313], ["Sc", 0.0802, 0.4325, 0.4581], ["O", 0.2074, 0.5255, 0.5299], ["O", 0.4492, 0.3671, 0.3046], ["O", 0.9144, 0.2939, 0.4127], ["Sc", 0.3045, 0.028, 0.4439], ["O", 0.6727, 0.416, 0.5353], ["O", 0.115, 0.9817, 0.2813], ["O", 0.2486, 0.7556, 0.309], ["O", 0.2839, 0.4416, 0.7831], ["La", 0.9846, 0.1707, 0.8618], ["O", 0.98, 0.0166, 0.5917], ["Sc", 0.3277, 0.98, 0.5773], ["O", 0.7645, 0.6426, 0.2789], ["O", 0.946, 0.702, 0.5601], ["O", 0.7418, 0.7542, 0.6032], ["Sc", 0.8808, 0.1006, 0.4478], ["O", 0.8665, 0.9157, 0.4845], ["O", 0.2904, 0.7804, 0.5708], ["O", 0.5686, 0.1618, 0.7373], ["La", 0.3584, 0.9025, 0.8362], ["Sc", 0.3011, 0.2546, 0.7832], ["Sc", 0.0862, 0.6282, 0.5563], ["O", 0.7234, 0.7106, 0.7801], ["H", 0.1078, 0.0027, 0.2411], ["H", 0.6311, 0.3631, 0.2064], ["H", 0.9912, 0.4344, 0.2187], ["H", 0.7645, 0.9542, 0.2369], ["H", 0.6649, 0.677, 0.9128], ["H", 0.2715, 0.2156, 0.9037], ["H", 0.1621, 0.6295, 0.9167], ["H", 0.0911, 0.8175, 0.9047]]}, "structure_after_r2scan": {"lattice_angstrom": [[10.97, 0.0, 0.0], [-5.485, 9.5, 0.0], [0.0, 0.0, 22.985]], "sites_fractional": [["W", 0.198, 0.6984, 0.0706], ["S", 0.8645, 0.3654, 0.0016], ["S", 0.8613, 0.3622, 0.1377], ["W", 0.3636, 0.0313, 0.069], ["S", 0.0307, 0.6973, 0.0024], ["S", 0.0315, 0.6991, 0.139], ["W", 0.1986, 0.1992, 0.0707], ["S", 0.8645, 0.8648, 0.0012], ["S", 0.8644, 0.8649, 0.1383], ["W", 0.3658, 0.532, 0.0717], ["S", 0.0312, 0.1984, 0.0023], ["S", 0.03, 0.1972, 0.1388], ["W", 0.5305, 0.8656, 0.0704], ["S", 0.1989, 0.53, 0.0035], ["S", 0.198, 0.5317, 0.1393], ["W", 0.5318, 0.3648, 0.0704], ["S", 0.1969, 0.0331, 0.0016], ["S", 0.1983, 0.0317, 0.1381], ["W", 0.6979, 0.6987, 0.0697], ["S", 0.3661, 0.3667, 0.003], ["S", 0.3657, 0.3647, 0.1397], ["W", 0.8636, 0.0309, 0.0699], ["S", 0.5297, 0.6992, 0.0027], ["S", 0.5329, 0.7002, 0.1393], ["W", 0.6964, 0.1974, 0.0694], ["S", 0.3637, 0.8639, 0.0012], ["S", 0.3639, 0.8659, 0.1385], ["W", 0.8645, 0.5313, 0.0707], ["S", 0.5306, 0.1987, 0.0007], ["S", 0.5289, 0.1953, 0.1375], ["W", 0.031, 0.8652, 0.0699], ["S", 0.6992, 0.5312, 0.0022], ["S", 0.6981, 0.5337, 0.138], ["W", 0.0302, 0.3642, 0.0706], ["S", 0.6972, 0.0309, 0.0012], ["S", 0.6973, 0.0323, 0.1383], ["Sc", 0.5521, 0.9592, 0.4658], ["O", 0.9688, 0.5992, 0.3541], ["O", 0.4169, 0.6013, 0.2949], ["La", 0.6776, 0.2197, 0.5696], ["Sc", 0.8411, 0.4992, 0.29], ["O", 0.273, 0.1945, 0.4582], ["O", 0.8895, 0.3177, 0.8482], ["O", 0.1192, 0.8751, 0.4038], ["O", 0.6405, 0.7342, 0.3714], ["O", 0.4839, 0.0515, 0.6317], ["O", 0.6839, 0.0115, 0.3976], ["Sc", 0.7055, 0.2021, 0.8009], ["O", 0.0012, 0.4617, 0.2592], ["Sc", 0.7705, 0.94, 0.5649], ["Sc", 0.0486, 0.3481, 0.5786], ["O", 0.0709, 0.1303, 0.7777], ["Sc", 0.9805, 0.8465, 0.6274], ["La", 0.3542, 0.5297, 0.8679], ["Sc", 0.3846, 0.6508, 0.5642], ["O", 0.5911, 0.0234, 0.8445], ["O", 0.1588, 0.2769, 0.6212], ["Sc", 0.3431, 0.0421, 0.7039], ["O", 0.0547, 0.237, 0.5024], ["Sc", 0.4551, 0.3484, 0.496], ["Sc", 0.5406, 0.227, 0.3059], ["O", 0.2359, 0.2599, 0.8764], ["Sc", 0.3751, 0.3845, 0.6286], ["La", 0.232, 0.222, 0.3552], ["O", 0.447, 0.7356, 0.8203], ["O", 0.8736, 0.6577, 0.6721], ["Sc", 0.9884, 0.8124, 0.4819], ["Sc", 0.5882, 0.3541, 0.7171], ["O", 0.5931, 0.5925, 0.8929], ["O", 0.5825, 0.5072, 0.664], ["O", 0.7689, 0.9555, 0.2783], ["Sc", 0.1616, 0.7025, 0.3941], ["O", 0.3744, 0.1111, 0.3643], ["Sc", 0.1566, 0.142, 0.5422], ["O", 0.6741, 0.3498, 0.2339], ["O", 0.1411, 0.8845, 0.8802], ["Sc", 0.7343, 0.5519, 0.5994], ["Sc", 0.6548, 0.879, 0.8022], ["O", 0.4751, 0.0266, 0.2778], ["La", 0.8892, 0.8274, 0.3451], ["O", 0.0581, 0.614, 0.4681], ["La", 0.8098, 0.4515, 0.4353], ["La", 0.634, 0.6731, 0.4671], ["O", 0.7336, 0.3835, 0.6471], ["O", 0.373, 0.8752, 0.4123], ["O", 0.5285, 0.4513, 0.4148], ["O", 0.9143, 0.3902, 0.5309], ["O", 0.7718, 0.0893, 0.7568], ["O", 0.0757, 0.6024, 0.7562], ["La", 0.9847, 0.8717, 0.7983], ["O", 0.9752, 0.0746, 0.3742], ["O", 0.7776, 0.4294, 0.7705], ["Sc", 0.6904, 0.5465, 0.8254], ["La", 0.9669, 0.1236, 0.688], ["O", 0.9044, 0.8975, 0.7019], ["Sc", 0.212, 0.5296, 0.3036], ["O", 0.8899, 0.6396, 0.8544], ["Sc", 0.9171, 0.513, 0.695], ["O", 0.171, 0.9603, 0.5202], ["La", 0.3036, 0.6372, 0.7229], ["O", 0.3788, 0.8826, 0.7321], ["La", 0.526, 0.8443, 0.3251], ["Sc", 0.9709, 0.5243, 0.8286], ["Sc", 0.6953, 0.7208, 0.6912], ["O", 0.1871, 0.9406, 0.6448], ["O", 0.4499, 0.5064, 0.537], ["O", 0.4692, 0.0735, 0.5036], ["O", 0.7401, 0.0784, 0.512], ["O", 0.2622, 0.0385, 0.7832], ["O", 0.5928, 0.8241, 0.7132], ["O", 0.3699, 0.2505, 0.699], ["O", 0.7315, 0.329, 0.3432], ["O", 0.1232, 0.318, 0.3011], ["Sc", 0.5501, 0.5386, 0.3284], ["Sc", 0.2869, 0.9382, 0.3121], ["O", 0.3598, 0.2333, 0.5712], ["O", 0.044, 0.4932, 0.6363], ["O", 0.8352, 0.9385, 0.8504], ["O", 0.1707, 0.6157, 0.875], ["Sc", 0.5965, 0.0072, 0.6922], ["O", 0.8326, 0.6746, 0.4327], ["La", 0.8841, 0.2021, 0.3206], ["O", 0.5524, 0.8089, 0.5196], ["O", 0.3732, 0.5733, 0.6421], ["O", 0.5094, 0.3765, 0.7992], ["O", 0.2075, 0.5362, 0.3914], ["O", 0.759, 0.0738, 0.6305], ["Sc", 0.0892, 0.4263, 0.4584], ["O", 0.1937, 0.5106, 0.5348], ["O", 0.4448, 0.3387, 0.2962], ["O", 0.9202, 0.2928, 0.4137], ["Sc", 0.305, 0.0226, 0.4441], ["O", 0.661, 0.4235, 0.5252], ["O", 0.1292, 0.9802, 0.2851], ["O", 0.2542, 0.7421, 0.3092], ["O", 0.2696, 0.4341, 0.7823], ["La", 0.9764, 0.1695, 0.8578], ["O", 0.9753, 0.0147, 0.5927], ["Sc", 0.3204, 0.9643, 0.5767], ["O", 0.7454, 0.6149, 0.292], ["O", 0.9409, 0.696, 0.5592], ["O", 0.7359, 0.7505, 0.6004], ["Sc", 0.8805, 0.0959, 0.4483], ["O", 0.8654, 0.9106, 0.486], ["O", 0.2776, 0.767, 0.5718], ["O", 0.5633, 0.1605, 0.7362], ["La", 0.3484, 0.8969, 0.8328], ["Sc", 0.2947, 0.2489, 0.7824], ["Sc", 0.0735, 0.6117, 0.5574], ["O", 0.7157, 0.706, 0.7789], ["H", 0.1222, 0.0067, 0.2458], ["H", 0.6187, 0.3937, 0.2254], ["H", 0.9984, 0.4203, 0.222], ["H", 0.7727, 0.9389, 0.2374], ["H", 0.6622, 0.6859, 0.9057], ["H", 0.2586, 0.2049, 0.9022], ["H", 0.1521, 0.6349, 0.914], ["H", 0.0702, 0.7999, 0.8992]]}, "definitions": "The barrier for holes is the channel's valence edge less the insulator's, and that for electrons is the insulator's conduction edge less the channel's. By our own rule, the glass's valence edge passes over one filled level for every 20 anions, which in oxides usually puts it 0.2 to 0.7 eV under the highest, and with nitrogen can put it further. Its conduction edge passes over up to as many empty levels that are spread over fewer than ten atoms.", "run_times": ["r²SCAN and HSE06 on the channel in our DFT code, 2 runs (3 to 12 atoms): 22 to 28 s each on 16 vCPUs (AMD EPYC, Intel Xeon).", "melt, quench and vibrations of the glass with PET-MAD, 6 runs (100 atoms): 1,862 to 2,457 s each on 4 vCPUs (AMD EPYC).", "r²SCAN relaxation of the glass in our DFT code, 6 runs (100 atoms): 125 to 607 s each on 16 vCPUs (AMD EPYC, Intel Xeon).", "levels of the glass in our DFT code, once with HSE06 and twice with dielectric-dependent PBE0, 6 runs (100 atoms): 281 to 528 s each on 16 vCPUs (AMD EPYC).", "melt and quench of the film with PET-MAD, 16 runs (122 atoms): 1,379 to 2,052 s each on 4 vCPUs (AMD EPYC, Intel Xeon).", "relaxation of the sheet on the film with PET-MAD and D3, 16 runs (158 atoms): 393 to 631 s each on 4 vCPUs (AMD EPYC).", "r²SCAN+rVV10 relaxation of the stack in our DFT code, 16 runs (158 atoms): 63 to 123 s each on 16 vCPUs (AMD EPYC, Intel Xeon)."]}